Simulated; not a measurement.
{"formula": "BaY2Se4", "space_group": "Pnma", "property": "band gap", "method": {"name": "HSE06, without phonons or spin–orbit coupling, but for the values that name the coupling", "program": "dft", "known_error": "In our tests on 150 semiconductors to which it gave 1 to 4 eV, HSE06 missed the measured gap by 0.3 eV on average, and was up to about 1 eV too narrow in ionic ones."}, "notes": ["In our tests on 16 gaps under 4 eV, HSE06 with the coupling was 0.2 eV narrower than measured on average, and it can be 1 eV narrower in an ionic crystal."], "values": {"band_gap_eV": 2.16, "gap_type": "direct", "valence_top_at": "Γ", "conduction_bottom_at": "Γ", "least_direct_gap_eV": 2.16, "band_gap_with_spin_orbit_eV": 2.08}, "structure": {"cell": {"a": 12.729, "b": 4.182, "c": 15.1}, "sites": [["Ba", "4c", 0.2408, 0.25, 0.1645], ["Y", "4c", 0.0648, 0.25, 0.3915], ["Y", "4c", 0.0795, 0.25, 0.9003], ["Se", "4c", 0.0855, 0.25, 0.5773], ["Se", "4c", 0.2935, 0.25, 0.8363], ["Se", "4c", 0.3733, 0.25, 0.5253], ["Se", "4c", 0.4762, 0.25, 0.2832]], "relaxed_in": "r²SCAN+rVV10", "starting_structure": "a calculated one from the Materials Project"}, "ground_state": {"method": "r²SCAN+rVV10", "program": "dft", "energy_above_hull_meV_per_atom": 0, "band_gap_eV": 1.73, "magnetic_order": "none"}, "notes_on_the_results": {"notes": ["The gap with spin–orbit coupling is HSE06's, less the 0.08 eV that the coupling takes from the gap in r²SCAN on this structure."]}, "run_times": {"this_property": ["HSE06 single point with band energies (28 atoms, 10 k-points, bands at 2 k-points): 42 s on 32 vCPUs (AMD EPYC).", "r²SCAN single point (28 atoms, 12 k-points): 32 s on 4 vCPUs (AMD EPYC).", "r²SCAN single point (28 atoms, 60 k-points): 16 s on 16 vCPUs (AMD EPYC).", "r²SCAN single point with band energies (28 atoms, 12 k-points, bands at 45 k-points): 28 s on 16 vCPUs (AMD EPYC).", "r²SCAN single point with band energies (28 atoms, 12 k-points, bands at 4 k-points): 37 s on 4 vCPUs (AMD EPYC).", "r²SCAN+SOC single point with band energies (28 atoms, 12 k-points, with a search for the band edges over many further k-points): 1.9 min on 16 vCPUs (AMD EPYC).", "Together these used 68 vCPU-minutes.", "Of these, the runs added for a study of the band edges with spin–orbit coupling (methods run: r²SCAN, r²SCAN+SOC) used 46 vCPU-minutes.", "A calculation may also rest on runs that weren't added for it."]}}